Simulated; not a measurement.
{"formula": "Li4PmTb3Te8", "space_group": "R-3m", "property": "relaxed structure and formation energy", "method": {"name": "r²SCAN+rVV10", "program": "our DFT code"}, "notes": ["A learned potential took the relaxation's first steps, and DFT finished it. No distortion of lower symmetry was looked for, except any that an order of spins or orbitals brings, so the crystal may be unstable against one.", "The values with spin–orbit coupling rest on a further run, with no atom moved. All the others leave it out. In our tests on six compounds, our DFT code and VASP differed by 0.01 eV per atom on average in the coupling's effect on the formation energy.", "The hull is built from a list of measured and predicted phases of these elements, in the same method. Most of those were relaxed by a learned potential and then loosely by DFT, which in a few left the potential's cell as it was.", "The density takes Pm's mass number as 145.", "A label such as Li1 counts that element's sites, in the structure's order.", "The formation energy is relative to bcc Li, double hcp Pm, hcp Tb (taken without spin, though weak 5d moments would lower that metal by about 20 meV per atom in r²SCAN with 4f frozen) and trigonal Te.", "Our list of phases has no other structure of this formula, so none was compared.", "Pm and Tb are calculated as trivalent, with their 4f electrons held in the core, so those moments and levels are left out. Their PAW files are pslibrary's, regenerated with an added f projector that was set by agreement with VASP.", "Holding 4f in the core leaves false steps in formation energy from one lanthanide to the next. The energy above the hull mostly cancels these steps. A frozen 4f shell overstates the lanthanides' contraction. In our r²SCAN tests against measured cells, insulators' volumes were typically 2% too large with Pr or Nd and 1 to 2% too small with Dy to Tm, against 0.5% too large with Y, La or Lu.", "Promethium has no stable isotope, so this crystal is radioactive.", "Without spin–orbit coupling, a narrow gap in r²SCAN+rVV10 of a compound of Sb, Te, Hg or Tl can be too wide as well as too narrow.", "With spin–orbit coupling a gap in r²SCAN+rVV10 is usually too narrow, so it needn't be nearer the real one than the gap without.", "Its values with spin–orbit coupling are our DFT code's without it, plus the changes that VASP finds in r²SCAN, since our DFT code can't add it with our PAW files that hold 4f electrons in the core."], "caution": "Some of these results are doubtful; see the notes after them.", "structure": {"cell": {"a": 8.703, "c": 21.09}, "sites": [["Li", "3a", 0, 0, 0], ["Li", "9e", 0.5, 0, 0], ["Pm", "3b", 0, 0, 0.5], ["Tb", "9d", 0.5, 0, 0.5], ["Te", "6c", 0, 0, 0.2516], ["Te", "18h", 0.1644, 0.8356, 0.0808]], "relaxed_in": "r²SCAN+rVV10", "before_relaxation": {"source": "a calculated one from the Alexandria database", "space_group": "R-3m", "cell": {"a": 8.756, "c": 21.221}, "sites": [["Li", "3a", 0, 0, 0], ["Li", "9e", 0.5, 0, 0], ["Pm", "3b", 0, 0, 0.5], ["Tb", "9d", 0.5, 0, 0.5], ["Te", "6c", 0, 0, 0.2518], ["Te", "18h", 0.1644, 0.8356, 0.0807]]}}, "values": {"formation_energy_eV_per_atom": -1.529, "energy_above_hull_meV_per_atom": 0, "band_gap_eV": 1.13, "density_g_per_cm3": 6.01, "volume_Å3_per_atom": 28.82, "magnetic_order_without_4f_moments": "none", "formation_energy_with_spin_orbit_eV_per_atom": -1.515, "band_gap_with_spin_orbit_eV": 0.85, "dimensions_of_bonding": 3, "is_polar": false, "nearest_neighbours_Å": {"Li–Te": 3.01, "Tb–Te": 3.08, "Pm–Te": 3.13}, "neighbours": {"Li1": "6 Te at 3.01 Å [LiTe₆ octahedron]", "Li2": "6 Te at 3.05 Å [LiTe₆ octahedron]", "Pm": "6 Te at 3.13 Å [PmTe₆ octahedron]", "Tb": "6 Te (4 at 3.08 and 2 at 3.09 Å) [TbTe₆ octahedron]", "Te1": "3 Li at 3.05 Å and 3 Tb at 3.09 Å", "Te2": "3 Li (1 at 3.01 and 2 at 3.05 Å), 2 Tb at 3.08 Å and 1 Pm at 3.13 Å"}, "lowest_mixture_of_other_formulas": [{"formula": "LiTbTe2", "space_group": "R-3m", "share_of_atoms": 0.75, "formation_energy_eV_per_atom": -1.53, "structure_is_by_analogy": true}, {"formula": "Pm2Te3", "space_group": "Pnma", "share_of_atoms": 0.156, "formation_energy_eV_per_atom": -1.732, "structure_is_by_analogy": true}, {"formula": "Li2Te", "space_group": "Fm-3m", "share_of_atoms": 0.094, "formation_energy_eV_per_atom": -1.178, "structure_is_from": "the Materials Project"}], "energy_above_that_mixture_meV_per_atom": 0}, "notes_on_the_results": {"notes": ["Through its 6 Te, Li1 shares edges with 6 Li and 6 Tb, and corners with 6 Pm. Through its 6 Te, Li2 shares edges with 6 Li, 2 Pm and 4 Tb, and corners with 6 Tb. Through its 6 Te, Pm shares edges with 6 Li and 6 Tb, and corners with 6 Li. Through its 6 Te, Tb shares edges with 6 Li, 2 Pm and 4 Tb, and corners with 6 Li.", "No moments survive from a start with parallel spins.", "Whether the band gap is direct is left open, since the calculated cell is nearly 4 copies of a smaller one, whose bands it folds together.", "In VASP's r²SCAN, the gap with spin–orbit coupling is 0.90 eV, against 1.17 eV without it. Its band edges weren't searched for again with spin–orbit coupling, so its gap with that may be too wide."], "on_the_method": {"known_error": "On compounds with a large volume per atom in our tests, it missed measured formation enthalpies by 0.06 eV per atom and volumes by 1.7% on average. Its competing phases and elements may have used any of our builds. Put on one zero, their energies agreed within 0.13 meV per atom in nine of ten, but about one magnetic run in fifty ended in another state."}}, "run_times": {"relaxation_and_ground_state": ["The learned potential PET-OMat, first guess at the structure, which DFT may not use (16 atoms): 8 s on 4 vCPUs (AMD EPYC).", "Our DFT code, r²SCAN+rVV10 single point, 2 runs (16 atoms): 17 s (3×3×3 k-mesh, spin-polarised) and 25 s (108 k-points) on 4 vCPUs (Intel Xeon).", "Our DFT code, r²SCAN+rVV10 relaxation (16 atoms, 3×3×3 k-mesh, 5 steps): 9 s on 16 vCPUs (Intel Xeon).", "Our DFT code, r²SCAN+rVV10 single point with band energies (16 atoms, 3×3×3 k-mesh, bands at 35 k-points): 14 s on 16 vCPUs (Intel Xeon).", "Our DFT code, r²SCAN+rVV10 single point with band energies (16 atoms, 3×3×3 k-mesh, bands at 3 k-points): 16 s on 4 vCPUs (Intel Xeon)."]}}